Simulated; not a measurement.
{"formula": "TiPd12Sn3", "space_group": "P4/mmm", "property": "Bader charges", "method": {"name": "r²SCAN, with Bader's analysis of the density", "program": "our DFT code", "known_error": "In our tests on over 100 crystals, our DFT code's and VASP's mean charges of an element differed by 0.01 e in the median, and by about 0.3 e at most, in perchlorates, where our DFT code's match a calculation with all the electrons."}, "notes": ["Sites are numbered by element in the order of the structure's list, and are given only where an element's atoms differ by 0.05 e or more.", "A Bader charge is not an oxidation state: in a salt it's usually smaller, and in an alloy it also counts how the atoms share the space.", "Our own script averages the atoms' charges, and gives any maximum of the density on a bond between two like atoms of a non-metal or metalloid to those atoms.", "Electrons between the atoms, as in an electride, count as an atom's unless the density has a maximum there.", "The values leave out spin–orbit coupling."], "values": {"mean_charges_e": {"Ti": 1.6, "Pd": -0.35, "Sn": 0.86}, "charges_of_unlike_sites_e": {"Pd1": -0.45, "Pd2": -0.3, "Pd3": -0.31, "Pd4": -0.41, "Pd5": -0.29}, "mean_basin_volumes_Å3": {"Ti": 9.6, "Pd": 16.2, "Sn": 15.5}}, "structure": {"cell": {"a": 3.976, "c": 15.886}, "sites": [["Ti", "1a", 0, 0, 0], ["Pd", "1c", 0.5, 0.5, 0], ["Pd", "1d", 0.5, 0.5, 0.5], ["Pd", "2h", 0.5, 0.5, 0.246], ["Pd", "4i", 0, 0.5, 0.1179], ["Pd", "4i", 0, 0.5, 0.373], ["Sn", "1b", 0, 0, 0.5], ["Sn", "2g", 0, 0, 0.2473]], "relaxed_in": "r²SCAN", "starting_structure": "a calculated one from the Alexandria database"}, "ground_state": {"method": "r²SCAN", "program": "our DFT code", "energy_above_hull_meV_per_atom": 0, "magnetic_order": "none"}, "run_times": {"this_property": ["Our DFT code, r²SCAN single point with Bader charges (16 atoms, 864 k-points): 26 s on 16 vCPUs (AMD EPYC)."]}}